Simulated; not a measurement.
{"formula": "Ba3SrMg4F16", "space_group": "Cm", "property": "lattice thermal conductivity", "of": {"temperature_K": 600}, "method": {"name": "the phonons' Boltzmann equation with three-phonon, four-phonon and isotope scattering, and wave-like tunnelling between branches, on forces from r²SCAN", "program": "The DFT code, phono3py 4.13 and FourPhonon 1.3, with our own scripts for the force constants", "known_error": "In our tests near 300 K, some in PBEsol, crystals that were too anharmonic for this method or had imaginary modes came out at 0.3 to 4 times the measured value."}, "notes": ["Ba and Sr are ordered here on sites with like surroundings, over which a real sample may mix them at random. The conductivity is the ordered model's. Scattering by disorder is left out, so the disordered alloy's may be several times lower, above all where it mixes unlike masses.", "An element's sites are numbered in the order in which the structure lists them.", "Wavevectors q are in the reciprocal axes of the conventional cell.", "The remaining notes are on the crystal's structure and ground state.", "The gap of a halide in r²SCAN is typically 25 to 35% too narrow, by our tests."], "caution": "Some of these results are doubtful; see the notes after them.", "values": {"conductivity_W_per_m_K": null}, "structure": {"cell": {"a": 18.437, "b": 4.078, "c": 11.54, "beta": 128.23}, "sites": [["Ba", "2a", 0, 0, 0], ["Ba", "2a", 0.0045, 0, 0.5017], ["Ba", "2a", 0.2978, 0, 0.0508], ["Sr", "2a", 0.3107, 0, 0.5657], ["Mg", "2a", 0.5651, 0, 0.7959], ["Mg", "2a", 0.5645, 0, 0.2948], ["Mg", "2a", 0.7357, 0, 0.2246], ["Mg", "2a", 0.7368, 0, 0.7118], ["F", "2a", 0.0662, 0, 0.2939], ["F", "2a", 0.0724, 0, 0.7984], ["F", "2a", 0.2303, 0, 0.212], ["F", "2a", 0.2334, 0, 0.6995], ["F", "2a", 0.4524, 0, 0.5863], ["F", "2a", 0.4513, 0, 0.0855], ["F", "2a", 0.4791, 0, 0.8396], ["F", "2a", 0.482, 0, 0.3459], ["F", "2a", 0.6193, 0, 0.1908], ["F", "2a", 0.6258, 0, 0.6991], ["F", "2a", 0.6745, 0, 0.0031], ["F", "2a", 0.676, 0, 0.4977], ["F", "2a", 0.8095, 0, 0.4383], ["F", "2a", 0.8153, 0, 0.9257], ["F", "2a", 0.846, 0, 0.2355], ["F", "2a", 0.8474, 0, 0.7217]], "relaxed_in": "r²SCAN", "starting_structure": "a calculated one from the Materials Project"}, "ground_state": {"method": "r²SCAN", "program": "dft", "energy_above_hull_meV_per_atom": 14, "magnetic_order": "none"}, "notes_on_the_results": {"notes": ["The conductivity isn't settled, since at 600 K the calculated widths of its phonons are on average 17.8% of their frequencies, counting none as over 100%, and we trust this perturbation theory only up to 8%. The fitted force constants give no imaginary phonon.", "The solution itself came to 0.98 W/(m K), as a mean over directions. That and the figures below may be far off, and count as no values. In our tests, crystals that were too anharmonic mostly came out at 0.4 to 0.9 times their measured conductivities, but CuI at 4 times. The force constants were fitted to the forces in 142 randomly displaced supercells, with Born charges found by perturbation theory with r²SCAN.", "By direction, the solution came to 0.92 W/(m K) along a, 1.06 along b and 1.02 along c, and its principal values are 0.86, 1.02 and 1.06. The lowest lies 2° from the normal to b and c.", "The heat capacity is 2.80 MJ/(m³ K). In displacements as large as classical thermal motion's, the cubic forces are 27% of the harmonic ones. The strongest bonds set that figure, which says little of a loosely held atom. Over all the modes, most of which carry little heat, the phonons' widths are on average 17.8% of their frequencies. Four-phonon collisions make 30% of the scattering of those that carry the heat.", "Half of the heat is carried by phonons below 42 cm⁻¹, and nine tenths below 329, in a spectrum that reaches 576. Half is carried by free paths of over 2.8 nm, in modes that hold 0.32% of the heat capacity. Half is carried by phonons that are faster than 2.4 km/s, and half by those that live longer than 1.1 ps. These medians follow whichever modes still carry the heat, so more scattering can raise them.", "By frequency, in steps of 50 cm⁻¹ from zero, the shares of the heat are 55, 12, 5, 5, 5, 5, 4 and 4%, with 5% above 400. By branch, counted from the lowest at each wavevector, the first 6 carry 8, 39, 13, 1, 2 and 1%, and the other 66 together 37%.", "These are the 8 modes with the largest shares of the heat on this mesh of 198 wavevectors, each with its number of equivalent wavevectors, its frequency, speed and lifetime, and their joint share: branch 2 at q = (1/3, 0, −1/3), ×2, 34 cm⁻¹, 3.4 km/s, 9.0 ps, 10.7%; branch 2 at q = (1/3, 0, 0), ×2, 21 cm⁻¹, 2.6 km/s, 16 ps, 8.4%; branch 3 at q = (1/3, 0, 0), ×2, 33 cm⁻¹, 4.1 km/s, 3.5 ps, 4.5%; branch 2 at q = (0, 1/11, 0), ×2, 26 cm⁻¹, 3.4 km/s, 4.8 ps, 4.0%; branch 2 at q = (0, 0, 1/3), ×2, 40 cm⁻¹, 3.1 km/s, 5.4 ps, 4.0%; branch 2 at q = (2/3, 0, −1/3), ×2, 38 cm⁻¹, 3.0 km/s, 4.6 ps, 3.2%; branch 2 at q = (1/3, 1/11, 0), ×4, 33 cm⁻¹, 3.1 km/s, 2.3 ps, 2.9%; branch 3 at q = (1/3, 0, −1/3), ×2, 46 cm⁻¹, 3.9 km/s, 1.1 ps, 1.7%. The modes nearest Γ also stand for the longer waves that the mesh misses, so their shares, and those of the lowest frequencies, depend on the mesh. The four-phonon rates are sampled at random, so the lifetime and share of a mode that is scattered mostly that way can be far off.", "It would be 16% higher without four-phonon scattering, the same with one isotope of each element, and the same by relaxation times. Tunnelling between modes gives 72% of it, or 0.71 W/(m K), which is left out of the shares of the heat above. Our own correction for the longest sound waves, which phono3py's mesh samples poorly, gives 5% of the conductivity. In grains of 100 nm, whose walls scatter every phonon, it is 0.95 W/(m K), or 97% as much. That includes 0.71 W/(m K) of tunnelling, which was calculated again with the walls' scattering added to the modes' widths. Of the heat in those grains, tunnelling aside, half is carried below 50 cm⁻¹ and nine tenths below 349, and the lowest three branches carry 54%. With tunnelling, the conductivity within such a grain is 0.88 W/(m K) along a, 1.05 along b and 0.98 along c. Tunnelling isn't calculated again for the mean values without four-phonon scattering and with one isotope of each element, but is held at 0.71 W/(m K).", "By the fitted force constants, the lowest optical mode at Γ is 45 cm⁻¹, with 65% of its kinetic energy on Ba (50% on Ba2 and 12% on Ba3) and 31% on F; and the lowest mode of the waves that double the cell, at q = (1/2, 1/2, 0), is 15 cm⁻¹, moving the atoms mostly along a, with 73% of its kinetic energy on Ba (55% on Ba2 and 15% on Ba1) and 26% on F. Under 40 cm⁻¹ the fit can be off by tens of cm⁻¹, and can hide a weak instability. A mode can be low because its atoms are heavy, so these shares needn't show which atom is held most loosely.", "At 600 K its phonons are strongly damped. Heat then also shifts their frequencies, which is left out, and can change the value by a third or more.", "In its harmonic spectrum, by frozen waves, a mode at Γ or on the zone's boundary is too soft, beside the calculation's noise, to be sure of its frequency or that it's real."]}, "run_times": {"this_property": ["Drawing of randomly displaced supercells: 5 s on 4 vCPUs (AMD EPYC).", "r²SCAN single point, 115 runs: from 14 s (72 atoms, 4 k-points) to 2.8 min (120 atoms, 2×2×2 k-mesh) on 4 vCPUs, summing to 85 min.", "r²SCAN single point, 31 runs: from 9 s (96 atoms, 4 k-points) to 29 s (120 atoms, 6 k-points) on 16 vCPUs, summing to 8.7 min.", "r²SCAN DFPT permittivity and Born charges with their ground state (24 atoms, 24 k-points, further k-points of its own for the field's response): 35 s on 16 vCPUs (Intel Xeon).", "phono3py and FourPhonon, phonon Boltzmann transport with three-phonon scattering and randomly sampled four-phonon processes, after a fit of force constants to given forces (24 atoms, 198 three-phonon q-points): 17 min on 16 vCPUs (Intel Xeon).", "Together these used 13 vCPU-hours."]}}